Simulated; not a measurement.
{"formula": "Cu2HgSiSe4", "space_group": "I-42m", "property": "surface energy and band edges", "of": {"face": "(1 0 1)", "terminations": ["Hg, with Se at 0.74 Å beneath it as cut", "Se, with Cu at 0.53 Å beneath it as cut"]}, "method": {"name": "r²SCAN on a slab", "program": "dft"}, "notes": ["The cut breaks 5.6 Cu–Se (2.41 Å) and 5.6 Hg–Se (2.69 Å) bonds per nm², for the two new faces together.", "The slab's two sides differ, so its energy and stress are their means, and any pair of numbers is in the order of the terminations.", "The slab is bare and stoichiometric. A learned potential (PET-OMat) chose its cut.", "The values leave out spin–orbit coupling.", "The remaining notes are on the crystal's structure and ground state.", "r²SCAN puts Cu's and Ag's filled d levels too high, so such a compound's gap is typically 0.6 to 1.1 eV too narrow, and can close."], "caution": "Some of these results are doubtful; see the notes after them.", "structure": {"cell": {"a": 5.754, "c": 10.88}, "sites": [["Cu", "4d", 0, 0.5, 0.25], ["Hg", "2a", 0, 0, 0], ["Si", "2b", 0, 0, 0.5], ["Se", "8i", 0.2211, 0.2211, 0.3674]], "relaxed_in": "r²SCAN", "starting_structure": "a calculated one from the Alexandria database", "slab": {"atoms": 32, "thickness_A": 20.3, "surface_cell": {"a": 5.75, "b": 6.79, "gamma": 115.1}}}, "values": {"mean_surface_energy_J_per_m2": null, "ionisation_energy_eV": null, "electron_affinity_eV": null}, "ground_state": {"method": "r²SCAN", "program": "dft", "energy_above_hull_meV_per_atom": 0, "magnetic_order": "none"}, "notes_on_the_results": {"notes": ["As cut, the slab seems to have an electric field inside, from a polar cut or from charge that passes between its sides, and it wasn't relaxed. Another termination of this face needn't have one. Such a field tilts a slab's levels, and makes its energy depend on its thickness. So its figures are unreliable, and none is given as a value."], "on_the_method": {"known_error": "None applies, since it gives no value."}}, "run_times": {"this_property": ["The learned potential PET-OMat, first guess at the structure, which DFT may not use (8 atoms): 9 s on 4 vCPUs (AMD EPYC).", "The learned potential PET-OMat, screening and relaxations of candidate slabs, 3 runs (at most 128 atoms): from 52 s (1 face) to 6.5 min (13 faces) on 16 vCPUs (AMD EPYC), summing to 8.3 min.", "r²SCAN relaxation in a fixed cell, 8 runs (cell with vacuum): from 25 s (32 atoms, 16 k-points, 2 steps) to 2.4 min (64 atoms, 12 k-points, 6 steps) on 16 vCPUs (AMD EPYC), summing to 10 min.", "r²SCAN single point, 10 runs: from 21 s (8 atoms, 175 k-points) to 2.9 min (8 atoms, 1,120 k-points) on 4 vCPUs (AMD EPYC), summing to 11 min.", "r²SCAN single point, 20 runs: from 21 s (32 atoms, 25 k-points, cell with vacuum) to 5.0 min (96 atoms, 28 k-points, cell with vacuum) on 16 vCPUs (AMD EPYC), summing to 30 min.", "r²SCAN single point with band energies, 4 runs (cell with vacuum): from 42 s (32 atoms, 25 k-points, bands at 28 k-points) to 3.0 min (64 atoms, 15 k-points, bands at 17 k-points) on 16 vCPUs (AMD EPYC), summing to 7.9 min.", "r²SCAN single point with band energies, 2 runs (8 atoms, bands at 1 k-point): 6 s (75 k-points) and 9 s (5×5×5 k-mesh) on 4 vCPUs (AMD EPYC).", "HSE06 single point with band energies, 2 runs (8 atoms, 75 k-points): 19 s (bands at 1 k-point) and 25 s (bands at 3 k-points) on 16 vCPUs (AMD EPYC).", "HSE06 single point, 5 runs: from 14 s (8 atoms, 75 k-points) to 4.5 min (48 atoms, 6 k-points, cell with vacuum) on 16 vCPUs (AMD EPYC), summing to 10 min.", "Together these used 19 vCPU-hours.", "These runs were for 6 cuts of its faces together."]}}